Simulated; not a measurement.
{"film": "amorphous Ga–Zn oxide (Ga:Zn = 1:2)", "defect": "one added H", "method": "Plane-wave PAW DFT in VASP 6.6.1, with the potentials In_d, Ga_d_GW, Zn, O and H, at 450 eV, in a periodic amorphous cell of about 72 metal atoms, made self-consistent at the one k-point (¼, ¼, ¼). Each run begins with a rough one in PBEsol, which in a charged cell gives a BRMIX warning, as it starts from neutral atoms. Every run is a single point at a structure that r²SCAN relaxed in our DFT code, in a cell that a learned potential had quenched. A defect's structure is a minimum from a search about one site. It needn't be the lowest there, nor its charge the stable one. The cell has one defect for about 100 O, and a uniform background cancels any charge. Its O are matched to the perfect film's by the least movement, which also names any vacant site, and a distance from the defect is from the nearest of that site and its H. r²SCAN and LAK are meta-GGAs, and HSE06 is a screened hybrid. A shift is a core electron's binding energy, as XPS sees it, less its element's mean in the perfect cell. An initial-state shift has no hole, and is that of the depth of r²SCAN's 1s level, for the metals too. A shift with the hole comes from the cost in total energy of taking an electron from one atom's O 1s, In 3d, Ga 2p or Zn 2p shell and out of the cell, while the valence electrons relax, without spin, and the atoms and the other core electrons are held. That cost less the 1s level's depth is set against its mean over eight O, or two atoms of that metal, drawn at random from the perfect cell, and the difference is added to the initial-state shift. A defect's cell is aligned with the perfect one on the levels of the half of the atoms that lie furthest from the defect. The atoms described are any hydroxyl's O, the nearest metal to any H on metal and, where electrons are trapped, the nearby metal or pair of metals whose spheres gain most s electrons in r²SCAN. Beside an H, those must also match the metals that hold the electrons in our DFT code. If that leaves no O or no metal, the most changed one is added, which is that within 4 Å whose 1s level the defect moves most, up or down. In, Ga and Zn count as bonded to O within 2.65, 2.35 and 2.5 Å, and to H within 2.45, 2.2 and 2.25, and H to O within 1.3.", "film's_making": "The film is modelled by 7 cubic, periodic and stoichiometric cells of 156 atoms, with no surface and no hydrogen of their own. A learned potential cooled each from a melt, at 30 K/ps from 1,900 to 700 K, at no pressure. Most compositions were cooled more slowly, but those like this one then tend to crystallise. 1 more of this film's cells was dropped for beginning to crystallise. r²SCAN relaxed the cells to zero pressure, though a cube keeps a shear stress of about 1 GPa, and aged them: it put a vacancy (neutral, and +2) or a proton at each O, or a hydride beside each metal atom, relaxed, undid that and relaxed again, and kept any form that was over 0.04 eV lower with no O–O or metal–metal bond. A wider search can still find lower ones. A sputtered or ALD film isn't made so, and its structure may differ.", "known_errors": "An initial-state shift can have the wrong sign beside a defect: in our first 450 or so defects, r²SCAN's hole added 0.4 to 1.0 eV at a hydroxyl, and took 0.3 to 1.0 eV from a metal with trapped electrons, 0.2 ± 0.1 from a hydride's metal and 0.1 ± 0.2 from an O beside a vacancy. Beside a charged defect that was alone, with no free carriers, the shifts would be roughly 0.2 eV higher for each positive charge and lower for each negative one, which can be 100% of them, and that isn't added. The few drawn atoms leave the zero of the shifts with a hole unsure by about 0.04 eV, or 8% of a shift of 0.5 eV. In five defects' cells, a cutoff of 600 eV or four k-points moved r²SCAN's shifts by at most 0.01 eV, or 2% of their mean size. Between gases, such shifts were within about 5% of those of PySCF with all electrons, though each metal had only two or three gases. No larger cell was tried, and no second code has repeated a film.", "lab_check": "Against hydroxyls' measured O 1s shifts in eight crystalline hydroxides and oxyhydroxides, r²SCAN's were 14% (0.16 eV) off on average, mostly too small, which passes our bar of 25%. LAK's and HSE06's were 12% off. In amorphous InGaZnO₄, ZnGa₂O₄ and ZnAl₂O₄, seven separations of O 1s from a metal's line, less the same in that metal's own oxide, were 92% (0.23 eV) off in r²SCAN, which misses that bar, though the sources themselves scatter by 0.1 to 0.3 eV. The shifts of metal–metal bonds in GaSe and InSe had the right sign and were 33% too small, but are too few for a test. No shift at a vacancy or a hydride was checked.", "series": "XPS shifts: added H atoms in amorphous Ga–Zn oxide (Ga:Zn = 1:2)", "cell": {"name": "cell 6, site 73", "atoms_with_no_defect": "Ga24 Zn48 O84", "side_Å": 12.54, "film's_density_g/cm³": 5.14}, "charge": "+1", "hydrogen_is": "a hydroxyl", "atoms_within_4_Å_of_the_defect_or_described_below,_by_their_numbers_in_this_cell,_xyz_in_Å": "H 156: 0.00 0.00 0.00; O 100: -0.33 -0.51 -0.79; O 138: 0.21 1.10 1.24; Zn 50: -2.14 -1.01 -0.23; Ga 8: 0.68 -0.01 -2.30; Zn 40: 1.02 2.28 0.04; Zn 47: -1.60 1.68 1.29; O 72: 1.92 1.12 -1.49; Ga 2: 1.50 0.54 2.44; O 149: 1.52 -1.32 2.25; O 73: -1.66 -2.23 1.25; O 123: -1.07 2.83 -0.48; Zn 46: 0.12 -2.74 1.40; O 77: -3.10 0.56 0.53; O 146: -0.45 1.21 -3.16; O 120: 2.89 1.37 1.51; O 151: 1.57 -1.46 -2.86; Zn 30: 3.52 0.72 -0.17; Ga 23: -1.47 2.42 -2.24; O 144: -1.83 0.97 3.22; Zn 31: 2.90 -2.24 1.20; O 96: -3.05 -1.96 -1.64; O 89: 3.81 -1.17 -0.18", "atoms": [{"line": "O 1s of atom 100", "is": "a hydroxyl's O", "neighbours_(and_how_many_O_each_metal_has)": "Ga at 1.88 Å (4 O), Zn at 1.96 Å (4 O); H at 0.993 Å", "from_the_defect_Å": 0.99, "in_the_perfect_film": "Ga at 1.83 Å (4 O), Zn at 1.94 Å (4 O), Zn at 2.01 Å (4 O)", "moved_from_there_Å": 0.25, "initial-state_shift_in_r²SCAN_eV": 0.24, "of_which_the_change_from_the_perfect_film_eV": 0.73, "shift_with_the_hole_eV": {"r²SCAN": 0.97, "LAK": 1.09, "HSE06": 0.97}}, {"line": "Zn 2p of atom 46", "is": "the most changed metal within 4 Å", "neighbours": "O at 1.86, 1.93, 2.15 and 2.16 Å; nearest metal Zn at 2.81 Å", "from_the_defect_Å": 3.08, "in_the_perfect_film": "O at 1.92, 1.99, 2.01 and 2.11 Å; nearest metal Zn at 2.75 Å", "moved_from_there_Å": 0.95, "initial-state_shift_in_r²SCAN_eV": 0.34, "of_which_the_change_from_the_perfect_film_eV": 0.44, "shift_with_the_hole_eV": {"r²SCAN": 0.31, "LAK": 0.29, "HSE06": 0.3}}], "other_atoms_within_4_Å": {"columns": "the atom (and its neighbours), its distance from the defect in Å, its initial-state shift in r²SCAN, and the change in that from the perfect film, in eV", "rows": ["O 138 (GaZn2) 1.67 -0.20 0.25", "Zn 50 (4 O) 2.37 -0.29 0.07", "Ga 8 (4 O) 2.40 -0.04 0.26", "Zn 40 (4 O) 2.49 0.36 0.30", "Zn 47 (4 O) 2.66 0.32 -0.15", "O 72 (Ga2Zn2) 2.68 0.17 -0.05", "Ga 2 (4 O) 2.92 -0.37 0.18", "O 149 (GaZn3) 3.02 0.16 -0.13", "O 73 (GaZn2) 3.05 -0.15 0.47", "O 123 (Ga2Zn2) 3.07 0.61 0.08", "O 77 (Zn4) 3.20 0.14 -0.10", "O 146 (Ga2Zn) 3.41 0.49 0.07", "O 120 (GaZn2) 3.54 -0.25 0.17", "O 151 (GaZn2) 3.58 -0.40 0.07", "Zn 30 (4 O) 3.60 0.19 0.09", "Ga 23 (4 O) 3.62 0.38 0.08", "O 144 (Zn4) 3.83 -0.35 0.08", "Zn 31 (4 O) 3.86 0.19 -0.14", "O 96 (GaZn2) 3.98 0.01 -0.09", "O 89 (GaZn3) 3.99 0.28 0.03"]}, "initial-state_shifts_in_r²SCAN_of_the_cell's_83_O_other_than_a_hydroxyl's": {"mean_change_from_the_perfect_film_of_the_12_within_4_Å_eV": 0.07, "greatest_eV": {"here": 0.92, "at_the_same_sites_in_the_perfect_film": 0.89}, "number_over_+0.8_eV": {"here": 2, "at_the_same_sites_in_the_perfect_film": 1}}, "rough_addition_to_the_shifts_beside_the_defect_if_it_were_alone,_with_no_background_or_free_carriers,_as_a_point_charge_in_the_film's_calculated_static_permittivity_eV": 0.25, "mean_seconds_for_one_hole_on_16_vCPUs,_with_the_last_two_starting_from_r²SCAN's_orbitals": {"the start in PBEsol": 194, "r²SCAN": 268, "LAK": 291, "HSE06": 2280}, "run_times": ["r²SCAN ground state, with core levels and field gradients, in VASP, 2 runs (156 to 157 atoms): 387 to 522 s each on 16 vCPUs (AMD EPYC, Intel Xeon).", "single points with a core hole in r²SCAN, then LAK, then HSE06, in VASP, 2 runs (157 atoms): 2,560 to 3,506 s each on 16 vCPUs (AMD EPYC).", "LAK ground state, with core levels and field gradients, in VASP (157 atoms): 540 s on 16 vCPUs (AMD EPYC).", "HSE06 ground state, with core levels and field gradients, in VASP (157 atoms): 3,027 s on 16 vCPUs (AMD EPYC)."]}